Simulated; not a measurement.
{"formula": "LaPtZn3", "space_group": "Cmcm", "property": "Bader charges", "method": {"name": "r²SCAN, with Bader's analysis of the density", "program": "our DFT code", "known_error": "In our tests on over 100 crystals, our DFT code's and VASP's mean charges of an element differed by 0.01 e in the median, and by about 0.3 e at most, in perchlorates, where our DFT code's match a calculation with all the electrons."}, "notes": ["Sites are numbered by element in the order of the structure's list, and are given only where an element's atoms differ by 0.05 e or more.", "A Bader charge is not an oxidation state: in a salt it's usually smaller, and in an alloy it also counts how the atoms share the space.", "Our own script averages the atoms' charges, and gives any maximum of the density on a bond between two like atoms of a non-metal or metalloid to those atoms.", "Electrons between the atoms, as in an electride, count as an atom's unless the density has a maximum there.", "The values leave out spin–orbit coupling."], "values": {"mean_charges_e": {"La": 1.59, "Pt": -1.41, "Zn": -0.06}, "charges_of_unlike_sites_e": {"Zn1": -0.2, "Zn2": 0.01}, "mean_basin_volumes_Å3": {"La": 22.2, "Pt": 25.9, "Zn": 16.4}}, "structure": {"cell": {"a": 5.74, "b": 10.282, "c": 6.584}, "sites": [["La", "4c", 0, 0.2361, 0.25], ["Pt", "4c", 0, 0.6446, 0.25], ["Zn", "4c", 0, 0.8881, 0.25], ["Zn", "8e", 0.2736, 0, 0]], "relaxed_in": "r²SCAN", "starting_structure": "a calculated one from the Alexandria database"}, "ground_state": {"method": "r²SCAN", "program": "our DFT code", "energy_above_hull_meV_per_atom": 24, "magnetic_order": "none"}, "run_times": {"this_property": ["Our DFT code, r²SCAN single point with Bader charges (10 atoms, 480 k-points): 36 s on 4 vCPUs (AMD EPYC)."]}}